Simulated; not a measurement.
{"formula": "BaPtS3", "space_group": "P6_3/mmc", "property": "relaxed structure and formation energy", "method": {"name": "r²SCAN", "program": "dft", "known_error": "On compounds other than oxides and halides in our tests, it missed measured formation enthalpies by 0.06 eV per atom and volumes by 1.6% on average. Its competing phases and elements may have used any of our builds. Put on one zero, their energies agreed within 0.13 meV per atom in nine of ten, but about one magnetic run in fifty ended in another state."}, "notes": ["A learned potential took the relaxation's first steps, and DFT finished it. No distortion of lower symmetry was looked for, except any that an order of spins or orbitals brings, so the crystal may be unstable against one.", "The values with spin–orbit coupling rest on a further run, with no atom moved. All the others leave it out.", "The hull is built from a list of measured and predicted phases of these elements, in the same method. Most of those were relaxed by a learned potential and then loosely by DFT, which in a few left the potential's cell as it was.", "In our tests the cohesive energies of 22 transition metals missed by 0.4 eV per atom on average, and a compound carries its elements' errors in proportion.", "The formation energy is relative to bcc Ba, fcc Pt and orthorhombic S₈.", "Our list of phases has no other structure of this formula, so none was compared."], "caution": "Some of these results are doubtful; see the notes after them.", "structure": {"cell": {"a": 6.68, "c": 6.171}, "sites": [["Ba", "2c", "1/3", "2/3", 0.25], ["Pt", "2a", 0, 0, 0], ["S", "6h", 0.8412, 0.6824, 0.25]], "relaxed_in": "r²SCAN", "before_relaxation": {"source": "a calculated one from the Open Quantum Materials Database", "space_group": "P6_3/mmc", "cell": {"a": 6.683, "c": 6.225}, "sites": [["Ba", "2c", "1/3", "2/3", 0.25], ["Pt", "2a", 0, 0, 0], ["S", "6h", 0.8406, 0.6812, 0.25]]}}, "values": {"formation_energy_eV_per_atom": -1.178, "energy_above_hull_meV_per_atom": 63, "cohesive_energy_eV_per_atom": 4.49, "band_gap_eV": 0.93, "gap_is_direct": false, "least_direct_gap_eV": 1.17, "density_g_per_cm3": 5.97, "volume_Å3_per_atom": 23.84, "magnetic_order": "none", "formation_energy_with_spin_orbit_eV_per_atom": -1.182, "band_gap_with_spin_orbit_eV": 0.97, "least_direct_gap_with_spin_orbit_eV": 1.15, "dimensions_of_bonding": 3, "is_polar": false, "nearest_neighbours_Å": {"Pt–S": 2.4, "Ba–S": 3.34}, "neighbours": {"Ba": "12 S (6 at 3.34 and 6 at 3.69 Å) [BaS₁₂ anticuboctahedron]", "Pt": "6 S at 2.40 Å [PtS₆ octahedron, angles 83 to 97°]", "S": "2 Pt at 2.40 Å (80° apart) and 4 Ba (2 at 3.34 and 2 at 3.69 Å)"}, "shortest_distances_of_other_pairs_Å": {"Pt–Pt": 3.09}, "lowest_mixture_of_other_formulas": [{"formula": "PtS2", "space_group": "P-3m1", "share_of_atoms": 0.6, "formation_energy_eV_per_atom": -0.45, "structure_is_from": "the Materials Project"}, {"formula": "BaS", "space_group": "Fm-3m", "share_of_atoms": 0.4, "formation_energy_eV_per_atom": -2.428, "structure_is_from": "the Materials Project"}], "energy_above_that_mixture_meV_per_atom": 63}, "notes_on_the_results": {"notes": ["In a separate calculation of its elastic constants at 0 K, a strain lowered the structure's energy, so it came out mechanically unstable. These values are for it undistorted.", "Through its 12 S, Ba shares faces with 8 Ba and 6 Pt, and corners with 6 Ba and 6 Pt. Through its 6 S, Pt shares faces with 6 Ba and 2 Pt, and corners with 6 Ba.", "No moments survive from a start with parallel spins.", "The band gap is indirect, from Γ to a point near k = (0.5, 0, 0.34). The least direct gap lies at a point near k = (0.5, 0, 0.3). Here k is in the reciprocal axes of the conventional cell.", "At its size, the gap in r²SCAN is typically 20 to 40% too narrow, by our tests, and can be under half the real one."]}, "run_times": {"relaxation_and_ground_state": ["The learned potential PET-MAD, first guess at the structure, which DFT may not use (10 atoms): 13 s on 4 vCPUs (AMD EPYC).", "r²SCAN single point, 3 runs (10 atoms): from 6 s (4×4×4 k-mesh) to 9 s (6×6×6 k-mesh) on 4 vCPUs (AMD EPYC), summing to 24 s.", "r²SCAN relaxation (10 atoms, 4×4×4 k-mesh, 6 steps): 13 s on 4 vCPUs (AMD EPYC).", "r²SCAN single point with band energies, 2 runs (10 atoms, 5×5×5 k-mesh): 8 s (bands at 13 k-points) and 16 s (bands at 69 k-points) on 4 vCPUs (AMD EPYC).", "r²SCAN+SOC single point with band energies (10 atoms, 4×4×4 k-mesh, bands at 11 k-points): 8 s on 16 vCPUs (AMD EPYC).", "Together these used 7.1 vCPU-minutes."]}}